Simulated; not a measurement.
{"property": "hyperfine couplings of a paramagnetic defect, as ESR and ENDOR would see them", "host": "wurtzite ZnO", "formula": "ZnO", "defect": "Mn on a site of Zn", "symbol": "Mn_Zn", "charge": 2, "spin_S": "3/2", "method": "Every coupling is calculated by DFT, and not measured, in the plane-wave PAW program VASP 6.6.1 (a patched build), with the tensors as in Szász, Hornos, Marsman and Gali (Phys. Rev. B 88, 075202). Each is under its method's name: the screened hybrid HSE06; DD-PBE0, an unscreened hybrid with a share of 1/ε∞ = 0.229 of exact exchange (with ε∞ from r²SCAN in our DFT code); the meta-GGA r²SCAN; or the GGA PBEsol. With less exact exchange a trapped carrier tends to spread further. The cell has 140 sites, on r²SCAN's lattice from our DFT code, with the Γ point alone, a cutoff of 400 eV and the PAW files Mn_pv, O and Zn_GW. The starting structure and the spin came from an earlier search over sites, shapes and spins, in r²SCAN and HSE06 in our DFT code. HSE06 relaxed it at that spin, aiming at forces under 0.05 eV/Å. Each method was then made self-consistent at that one structure and spin, from HSE06's orbitals. To show the one k-point's error, which is probably smaller in the hybrids, PBEsol was also run on a 2×2×2 Monkhorst–Pack mesh. The contact term includes VASP's perturbative term for the core's polarisation at Mn and O, which VASP finds with a GGA's potential in every method. It leaves out the frozen core's polarisation at Zn. No zero-field splitting is given, since this method can't give one for spins on heavier atoms or on separate anions. The calculation is scalar-relativistic, with no spin–orbit coupling, and so has no g shift and no orbital term. It has no vibrations either. Nuclear spins, moments and abundances are from EasySpin's table, after Stone (IAEA INDC(NDS)-0658 and 0650). For Zn the quadrupole moment is from Stone's later table (INDC(NDS)-0833).", "lab_check": "For transition-metal guests' own nuclei, the method missed its check against 28 measured couplings: HSE06's median error in a coupling's size was 39%, with 8 within 30%. DD-PBE0's was 39%, r²SCAN's 51% and PBEsol's 48%. Even the 16 d³ and d⁵ ions of V to Fe, which have little orbital moment, were all too small in size in HSE06, by 30 to 57%. The 5 d⁷ and d⁸ ions of Co, Ni and Cu, whose orbital term is left out, were all too large, by 15 to 216%. For nuclei other than transition-metal guests' own, the method passed its check against 73 measured couplings of 45 centres: HSE06's median error in a coupling's size was 7%, with 65 within 30%. DD-PBE0's was 7%, r²SCAN's 10% and PBEsol's 19%. HSE06's median error in 16 measured quadrupole couplings' sizes was 8%, and 58 of 71 centres had the point group of their source's model. Signs weren't checked, and many of the measured values were read from abstracts or from others' tables. Another 8 measured centres have no finished calculation.", "known_error": "In tests in HSE06 on a few centres, the largest coupling of the atom with the most spin changed by up to 7% in a cell twice as large (5 centres, in SiC, AlN, Si₃N₄ and HfO₂), by up to 3% with a higher cutoff and finer grids (9 centres), and by under 1% when relaxed further (10). In the first two of those tests, weaker couplings changed by up to 11% and 6%. All of those were at the Γ point. For five more centres in smaller cells of InGaZnO₄, In₂O₃ and ZnO, three of them at a mean-value point, the higher cutoff and finer grids changed none by over 4%. In narrower gaps the spin reaches further, and the errors are larger: for Se⁺ in Si, in PBEsol, 512 sites on a mesh changed the nearest Si's coupling by about 20%, and a weaker one by over a factor of two. Each PAW file was tested on a few small radicals or free ions, against all-electron X2C in PySCF in the same functional, with the coupling's operator by our own code. Each isotope below has VASP's error in a for the worst test with s-like spin, and for the worst with pure p or d spin, whose a comes from polarisation alone, where there was such a test. Those errors are percentages of the all-electron HSE06 value, and a positive one lies on the side away from zero. With p or d spin, much of r²SCAN's and PBEsol's difference from HSE06 in a is this error in the core's treatment, so b and the atoms' spins compare the functionals more fairly. The field gradients weren't tested in that way. Quadrupole couplings of B, Zn, Ga, Ge and In may be somewhat off. Searching 47 defects again, with three times the random moves, found a state that was over 0.1 eV lower at 5 of their 154 stable charges (3%), all in oxides.", "definitions": "Couplings are for H = S·A·I, with the state's whole spin S, and include the sign of the isotope's magnetic moment. The isotropic part a is the contact term. The axial part b is half of the dipolar principal value of largest size, so an axial tensor has a + 2b along its axis and a − b across it. At g = 2, 28.0 MHz splits a line by 1 mT. Vzz is the electric field gradient's principal value of largest size, and η is |Vxx − Vyy|/|Vzz|. In the methods other than HSE06, b and Vzz are from the principal values whose axes lie nearest to HSE06's. An atom's spin is the net spin, in electrons, of all the space that is nearer to it than to any other atom, so a vacancy's is shared among its neighbours. The parts by angular momentum are those within its PAW sphere, which misses much of a diffuse orbital and can take in some of a neighbour's. Places are in Å from the defect's middle. They and the axes are in the Cartesian frame of the primitive cell below. A small v is a vacancy.", "notes": ["Spin lies in the d shell of Mn. Except in high-spin d⁵ and octahedral d³, the missing orbital term can change its couplings by up to a factor of three, or even their sign."], "structure_in_HSE06": {"in_words": "One Mn lies on a 4-fold site of Zn, with 4 O at 1.77 to 1.82 Å.", "atoms_as_element_x_y_z_spin": ["Mn 0.00 0.00 0.00 2.87", "O 0.00 -0.01 1.77 -0.01", "O -0.01 -1.70 -0.52 -0.01", "O 1.57 0.77 -0.50 0.06", "O -1.57 0.77 -0.51 0.06"]}, "spin_on_all_atoms_by_element": {"HSE06": {"Mn": 2.87, "O": 0.09, "Zn": 0.04}, "DD-PBE0": {"Mn": 2.84, "O": 0.12, "Zn": 0.04}, "r²SCAN": {"Mn": 2.75, "O": 0.2, "Zn": 0.05}, "PBEsol": {"Mn": 2.62, "O": 0.3, "Zn": 0.07}, "PBEsol on the mesh": {"Mn": 2.61, "O": 0.31, "Zn": 0.08}}, "isotopes": {"⁵⁵Mn": {"I": "5/2", "γ/2π_MHz/T": 10.529, "Q_barn": 0.33, "natural_abundance_percent": 100.0, "tests_on_radicals": {"with pure d spin": {"all_electron_a_in_HSE06_MHz": -291, "VASP's_error_percent": {"HSE06": -9, "r²SCAN": 13, "PBEsol": 0}}}}, "¹⁷O": {"I": "5/2", "γ/2π_MHz/T": -5.774, "Q_barn": -0.0256, "natural_abundance_percent": 0.038, "tests_on_radicals": {"with s-like spin": {"all_electron_a_in_HSE06_MHz": -275, "VASP's_error_percent": {"HSE06": 3, "r²SCAN": 15, "PBEsol": 6}}, "with pure p spin": {"all_electron_a_in_HSE06_MHz": -58.8, "VASP's_error_percent": {"HSE06": 5, "r²SCAN": 69, "PBEsol": 19}}, "VASP's_error_in_b_in_HSE06_percent": 2}}, "⁶⁷Zn": {"I": "5/2", "γ/2π_MHz/T": 2.669, "Q_barn": 0.122, "natural_abundance_percent": 4.1, "tests_on_radicals": {"with s-like spin": {"all_electron_a_in_HSE06_MHz": 577, "VASP's_error_percent": {"HSE06": -2, "r²SCAN": -1, "PBEsol": 0}}, "VASP's_error_in_b_in_HSE06_percent": 3}}}, "about_the_shells": "No symmetry was imposed on the runs. The approximate point group has those of the crystal's operations that keep the nearby atoms within 0.07 Å (0.2 Å in a flexible network, if its bonds match), and the main spins and their couplings within 15%, in HSE06 or on a mesh if one was run. Spins and tensors are averaged over it, since the supercell and its k-point often have less symmetry than the defect. Where they split like nuclei by more than that, the group found is too low. A shell is the nuclei of one element that lie about as far from the defect's middle and whose principal values match within about 5% of the largest, by symmetry or by chance. Its values are their mean, and its place, neighbours and axis are those of one of them. Only the defect's own atoms, those with the most spin and the most strongly coupled are given, and none that lies nearly as close to the defect's image in the next cell. The values are for one frozen structure, whose spin can be gathered on fewer atoms than ESR finds. A real centre that hops or tunnels between like distortions shows their average, and one on another of the host's sites may differ.", "approximate_point_group": "Cs", "shells": [{"nucleus": "⁵⁵Mn", "count": 1, "role": "the defect's own and the one with the most spin in HSE06", "place_Å": "0.00 0.00 0.00", "neighbours": "4 O at 1.77 to 1.82 Å", "spin_on_each_atom": {"HSE06": 2.87, "DD-PBE0": 2.842, "r²SCAN": 2.755, "PBEsol": 2.622, "PBEsol on the mesh": 2.609}, "spin_in_its_sphere_in_HSE06": {"s": 0.016, "p": 0.024, "d": 2.809}, "isotropic_a_MHz": {"HSE06": -109, "DD-PBE0": -110, "r²SCAN": -96.9, "PBEsol": -103, "PBEsol on the mesh": -102}, "core's_part_of_a_in_HSE06_MHz": -236, "axial_b_MHz": {"HSE06": -27.5, "DD-PBE0": -27.6, "r²SCAN": -24.6, "PBEsol": -27.5, "PBEsol on the mesh": -27.3}, "principal_values_in_HSE06_MHz": [-164, -83.1, -80.3], "axis_of_b_in_HSE06": "0.00 0.58 0.81", "quadrupole_coupling_eQVzz/h_MHz": {"HSE06": 72.6, "DD-PBE0": 72.4, "r²SCAN": 64.5, "PBEsol": 68.5, "PBEsol on the mesh": 67.9}, "η_in_HSE06": 0.7}, {"nucleus": "¹⁷O", "count": 2, "place_Å": "-1.57 0.77 -0.51", "from_the_nearest_atom_with_the_most_spin_Å": 1.82, "neighbours": "1 Mn at 1.82 Å and 3 Zn at 2.04 to 2.12 Å", "spin_on_each_atom": {"HSE06": 0.061, "DD-PBE0": 0.065, "r²SCAN": 0.078, "PBEsol": 0.094, "PBEsol on the mesh": 0.093}, "spin_in_its_sphere_in_HSE06": {"s": 0.004, "p": 0.035}, "isotropic_a_MHz": {"HSE06": -12.0, "DD-PBE0": -12.1, "r²SCAN": -14.9, "PBEsol": -12.0, "PBEsol on the mesh": -12.4}, "core's_part_of_a_in_HSE06_MHz": 2.22, "axial_b_MHz": {"HSE06": -4.57, "DD-PBE0": -4.53, "r²SCAN": -4.49, "PBEsol": -3.94, "PBEsol on the mesh": -3.78}, "principal_values_in_HSE06_MHz": [-21.2, -11.6, -3.37], "quadrupole_coupling_eQVzz/h_MHz": {"HSE06": -2.11, "DD-PBE0": -2.07, "r²SCAN": -1.89, "PBEsol": -1.59, "PBEsol on the mesh": -1.57}, "η_in_HSE06": 0.37}, {"nucleus": "¹⁷O", "count": 1, "place_Å": "0.00 -0.01 1.77", "from_the_nearest_atom_with_the_most_spin_Å": 1.77, "neighbours": "1 Mn at 1.77 Å and 3 Zn at 2.13 to 2.14 Å", "spin_on_each_atom": {"HSE06": -0.01, "DD-PBE0": -0.003, "r²SCAN": 0.029, "PBEsol": 0.054, "PBEsol on the mesh": 0.054}, "spin_in_its_sphere_in_HSE06": {"p": -0.025}, "isotropic_a_MHz": {"HSE06": -1.81, "DD-PBE0": -1.94, "r²SCAN": -4.48, "PBEsol": -2.16, "PBEsol on the mesh": -2.2}, "core's_part_of_a_in_HSE06_MHz": -0.99, "axial_b_MHz": {"HSE06": 7.46, "DD-PBE0": 7.22, "r²SCAN": 5.87, "PBEsol": 5.13, "PBEsol on the mesh": 5.16}, "principal_values_in_HSE06_MHz": [13.1, -11.5, -7.08], "axis_of_b_in_HSE06": "0.00 0.11 0.99", "quadrupole_coupling_eQVzz/h_MHz": {"HSE06": -5.1, "DD-PBE0": -4.99, "r²SCAN": -4.36, "PBEsol": -3.76, "PBEsol on the mesh": -3.75}, "η_in_HSE06": 0.21}, {"nucleus": "¹⁷O", "count": 1, "place_Å": "-0.01 -1.70 -0.52", "from_the_nearest_atom_with_the_most_spin_Å": 1.77, "neighbours": "1 Mn at 1.77 Å and 3 Zn at 2.13 to 2.15 Å", "spin_on_each_atom": {"HSE06": -0.009, "DD-PBE0": -0.001, "r²SCAN": 0.033, "PBEsol": 0.058, "PBEsol on the mesh": 0.057}, "spin_in_its_sphere_in_HSE06": {"p": -0.024}, "isotropic_a_MHz": {"HSE06": -2.29, "DD-PBE0": -2.41, "r²SCAN": -5.21, "PBEsol": -2.7, "PBEsol on the mesh": -2.6}, "core's_part_of_a_in_HSE06_MHz": -0.94, "axial_b_MHz": {"HSE06": 7.57, "DD-PBE0": 7.32, "r²SCAN": 5.89, "PBEsol": 5.1, "PBEsol on the mesh": 5.13}, "principal_values_in_HSE06_MHz": [12.9, -12.2, -7.56], "axis_of_b_in_HSE06": "0.00 0.91 0.41", "quadrupole_coupling_eQVzz/h_MHz": {"HSE06": -5.09, "DD-PBE0": -4.98, "r²SCAN": -4.31, "PBEsol": -3.72, "PBEsol on the mesh": -3.72}, "η_in_HSE06": 0.15}, {"nucleus": "⁶⁷Zn", "count": 2, "place_Å": "3.33 -0.09 0.07", "from_the_nearest_atom_with_the_most_spin_Å": 3.33, "neighbours": "4 O at 1.93 to 2.04 Å", "spin_on_each_atom": {"HSE06": 0.008, "DD-PBE0": 0.008, "r²SCAN": 0.01, "PBEsol": 0.013, "PBEsol on the mesh": 0.014}, "spin_in_its_sphere_in_HSE06": {"s": 0.002, "p": 0.003, "d": 0.002}, "isotropic_a_MHz": {"HSE06": 2.24, "DD-PBE0": 2.31, "r²SCAN": 3.19, "PBEsol": 4.39, "PBEsol on the mesh": 4.84}, "axial_b_MHz": {"HSE06": 0.33, "DD-PBE0": 0.34, "r²SCAN": 0.39, "PBEsol": 0.45, "PBEsol on the mesh": 0.45}, "principal_values_in_HSE06_MHz": [2.9, 2.04, 1.77], "axis_of_b_in_HSE06": "0.86 -0.42 0.29", "quadrupole_coupling_eQVzz/h_MHz": {"HSE06": 14.5, "DD-PBE0": 14.5, "r²SCAN": 14.1, "PBEsol": 14.0, "PBEsol on the mesh": 13.9}, "η_in_HSE06": 0.29}, {"nucleus": "⁶⁷Zn", "count": 2, "place_Å": "1.68 -2.85 0.06", "from_the_nearest_atom_with_the_most_spin_Å": 3.32, "neighbours": "4 O at 1.93 to 2.13 Å", "spin_on_each_atom": {"HSE06": 0.004, "DD-PBE0": 0.004, "r²SCAN": 0.005, "PBEsol": 0.007, "PBEsol on the mesh": 0.007}, "spin_in_its_sphere_in_HSE06": {"s": 0.002, "p": 0.002}, "isotropic_a_MHz": {"HSE06": 2.15, "DD-PBE0": 2.17, "r²SCAN": 2.87, "PBEsol": 3.41, "PBEsol on the mesh": 3.58}, "axial_b_MHz": {"HSE06": 0.2, "DD-PBE0": 0.2, "r²SCAN": 0.23, "PBEsol": 0.29, "PBEsol on the mesh": 0.28}, "principal_values_in_HSE06_MHz": [2.55, 2.0, 1.91], "axis_of_b_in_HSE06": "-0.67 0.71 -0.21", "quadrupole_coupling_eQVzz/h_MHz": {"HSE06": 20.8, "DD-PBE0": 20.9, "r²SCAN": 20.2, "PBEsol": 20.1, "PBEsol on the mesh": 20.1}, "η_in_HSE06": 0.15}, {"nucleus": "⁶⁷Zn", "count": 3, "place_Å": "1.69 0.92 2.66", "from_the_nearest_atom_with_the_most_spin_Å": 3.28, "neighbours": "4 O at 1.94 to 2.13 Å", "spin_on_each_atom": {"HSE06": 0.003, "DD-PBE0": 0.004, "r²SCAN": 0.004, "PBEsol": 0.006, "PBEsol on the mesh": 0.007}, "spin_in_its_sphere_in_HSE06": {"s": 0.001, "p": 0.002}, "isotropic_a_MHz": {"HSE06": 1.96, "DD-PBE0": 1.97, "r²SCAN": 2.66, "PBEsol": 3.13, "PBEsol on the mesh": 3.25}, "axial_b_MHz": {"HSE06": 0.2, "DD-PBE0": 0.2, "r²SCAN": 0.22, "PBEsol": 0.28, "PBEsol on the mesh": 0.27}, "principal_values_in_HSE06_MHz": [2.36, 1.82, 1.71], "axis_of_b_in_HSE06": "0.65 0.41 0.64", "quadrupole_coupling_eQVzz/h_MHz": {"HSE06": 21.8, "DD-PBE0": 21.9, "r²SCAN": 21.2, "PBEsol": 21.2, "PBEsol on the mesh": 21.1}, "η_in_HSE06": 0.11}, {"nucleus": "⁶⁷Zn", "count": 1, "place_Å": "0.00 -1.91 -2.66", "from_the_nearest_atom_with_the_most_spin_Å": 3.27, "neighbours": "4 O at 1.93 to 2.15 Å", "spin_on_each_atom": {"HSE06": 0.002, "DD-PBE0": 0.002, "r²SCAN": 0.002, "PBEsol": 0.004, "PBEsol on the mesh": 0.004}, "spin_in_its_sphere_in_HSE06": {"s": 0.001, "p": 0.001, "d": -0.001}, "isotropic_a_MHz": {"HSE06": 1.62, "DD-PBE0": 1.6, "r²SCAN": 1.94, "PBEsol": 2.1, "PBEsol on the mesh": 2.02}, "axial_b_MHz": {"HSE06": 0.19, "DD-PBE0": 0.19, "r²SCAN": 0.21, "PBEsol": 0.24, "PBEsol on the mesh": 0.24}, "principal_values_in_HSE06_MHz": [1.99, 1.48, 1.39], "axis_of_b_in_HSE06": "0.00 0.58 0.81", "quadrupole_coupling_eQVzz/h_MHz": {"HSE06": 25.6, "DD-PBE0": 25.6, "r²SCAN": 25.0, "PBEsol": 24.9, "PBEsol on the mesh": 24.8}, "η_in_HSE06": 0.08}], "agreement_between_methods": {"about": "Each is against HSE06. The overlap is 1 − Σ|s − s′|/Σ(|s| + |s′|) over all atoms, and is 1 where their spins are the same. The counts and the mean are over the shells above that have a principal value of 5 MHz or more in HSE06, and the mean is of the changes' sizes, in the principal value whose axis lies nearest to that of HSE06's largest. DD-PBE0 has nearly HSE06's share of exact exchange in this host, so their agreement is little test.", "DD-PBE0": {"overlap_of_the_atoms'_spins": 0.99, "shells_with_the_same_sign_of_a": "4 of 4", "same_strongest_shell": true, "mean_change_in_the_largest_principal_value_percent": 3}, "r²SCAN": {"overlap_of_the_atoms'_spins": 0.96, "shells_with_the_same_sign_of_a": "4 of 4", "same_strongest_shell": true, "mean_change_in_the_largest_principal_value_percent": 29}, "PBEsol": {"overlap_of_the_atoms'_spins": 0.92, "shells_with_the_same_sign_of_a": "4 of 4", "same_strongest_shell": true, "mean_change_in_the_largest_principal_value_percent": 22}}, "host_crystal": {"space_group": "P6_3mc", "primitive_cell_Å": ["3.2354 0.0000 0.0000", "-1.6177 2.8020 0.0000", "0.0000 0.0000 5.2115"], "supercell_matrix": [[2, 4, -1], [1, -3, -1], [-4, -3, -1]], "nearest_image_Å": 12.4}, "run_times": ["a rough start in PBEsol or PBEsol+U, an HSE06 relaxation, and the couplings in HSE06 and then in the three other methods, and in PBEsol on a mesh, in VASP (140 atoms): 10,204 s on 32 vCPUs (AMD EPYC)."]}